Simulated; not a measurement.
{"formula": "YBiO4", "space_group": "C2/c", "property": "electric field gradients and quadrupole couplings", "method": {"name": "r²SCAN", "program": "dft", "known_error": "In our tests on 74 crystals, 83 quadrupole couplings of various elements lay typically 10% from the measured ones, and within 25% four times in five, though small ones can be far off."}, "notes": ["The gradients are for atoms at rest. Vzz is the tensor's principal value of largest size. A coupling is the size of eQVzz/h, for the isotope's tabulated quadrupole moment Q (Stone, IAEA, INDC(NDS)-0833, 2021, and for Bi arXiv:2503.19488). A site's number counts its element's sites in the structure's order. The gradients are calculated with harder PAW data than usual, which can change the gradients at elements other than Bi by about a tenth.", "Spin–orbit coupling is left out, which can move the gradients at and beside Bi. In our tests it moved some heavy elements' by next to nothing, and Bi's in Bi₂Se₃ by over half.", "The remaining notes are on the crystal's structure and ground state.", "The gap in r²SCAN is typically 20 to 30% too narrow, by our tests."], "values": {"sites": {"Y": {"Vzz_1e21_V_per_m2": -4.12, "asymmetry": 0.11}, "Bi": {"Vzz_1e21_V_per_m2": -19.7, "asymmetry": 0.0, "Vzz_axis": "at 45° to its shortest bond (to O)", "isotope": "209Bi", "quadrupole_coupling_size_MHz": 201, "highest_NQR_line_MHz": 33.4}, "O1": {"Vzz_1e21_V_per_m2": 13.2, "asymmetry": 0.09, "isotope": "17O", "quadrupole_coupling_size_MHz": 8.16, "highest_NQR_line_MHz": 2.44}, "O2": {"Vzz_1e21_V_per_m2": 9.28, "asymmetry": 0.74, "isotope": "17O", "quadrupole_coupling_size_MHz": 5.74, "highest_NQR_line_MHz": 1.58}}}, "structure": {"cell": {"a": 7.219, "b": 11.115, "c": 5.237, "beta": 131.11}, "sites": [["Y", "4e", 0, 0.1352, 0.25], ["Bi", "4e", 0, 0.6035, 0.25], ["O", "8f", 0.1757, 0.2823, 0.6693], ["O", "8f", 0.2467, 0.472, 0.2342]], "relaxed_in": "r²SCAN", "starting_structure": "a calculated one from the Open Quantum Materials Database"}, "ground_state": {"method": "r²SCAN", "program": "dft", "energy_above_hull_meV_per_atom": 0, "magnetic_order": "none"}, "notes_on_the_results": {"notes": ["By Löwdin's projections, Bi's p orbital along the axis of Vzz holds 0.57 electrons, and the two across it 0.55 each on average. These counts move charge from anions to cations, so they compare only between sites with like neighbours, and to about 0.03 electron. So small an imbalance says little about the gradient."]}, "run_times": {"this_property": ["r²SCAN single point with electric field gradients (12 atoms, 245 k-points, 800 eV cutoff): 21 s on 4 vCPUs (AMD EPYC).", "r²SCAN single point (12 atoms, 245 k-points): 19 s on 4 vCPUs (AMD EPYC).", "Together these used 2.7 vCPU-minutes."]}}